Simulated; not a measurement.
{"formula": "Sn2O3", "space_group": "R-3", "property": "point defect", "of": {"defect": "F on O's site"}, "method": {"name": "HSE06 supercell at one k-point, with the atoms held where r²SCAN+rVV10 left them after a search in PBEsol, and corrected for its size", "program": "VASP 6.6.1, with our DFT code for the band gap and the permittivities, and pydefect 0.10.1 for the correction", "known_error": "Twenty donors' levels were 0.13 eV from measured ones on average, but the eight deeper than 0.1 eV were 0.3 off and the worst 1.2."}, "notes": ["Charges from +1 to −3 were calculated, in a supercell of 60 atoms whose images lie 10.6 Å apart. There, at one mean-value k-point, away from Γ, VASP relaxed 21 defect structures with PBEsol, and then, with r²SCAN+rVV10, the best at each charge that the defect held. A relaxation stops, often at its first step in the second functional, once it is predicted to gain under 4 meV more in the first or 8 meV in the second, and that gain is counted. One that runs out of steps may have up to 50 meV left. The size correction (after Kumagai and Oba) uses a static permittivity of 7.6 to 10.1 by axis.", "The study in r²SCAN has these doubts. A charge more negative than −1 would be unusual for this defect, and isn't counted. Its last electrons may be trapped on the host's atoms beside it. Whether a charge more negative than −1 is stable isn't known, since that turns on an energy that this method can't give. The hybrid ran only on its structures, so a level beside a charge of −2 isn't settled here either.", "Only the nearest neighbours are listed, so longer bonds may be left out.", "The remaining notes are on the crystal's structure and ground state.", "The gap in r²SCAN+rVV10 is typically 20 to 30% too narrow, by our tests."], "caution": "Some of these results are doubtful; see the notes after them.", "values": {"host_band_gap_eV": 3.21, "stable_charges": [1, -1], "further_charges_may_be_stable": true, "transition_levels": [{"charges": "+1/-1", "above_valence_band_eV": 1.86, "below_conduction_band_eV": 1.35}]}, "structure": {"cell": {"a": 5.314, "c": 20.602}, "sites": [["Sn", "6c", 0, 0, 0.1072], ["Sn", "6c", 0, 0, 0.3331], ["O", "18f", 0.0009, 0.3472, 0.0541]], "relaxed_in": "r²SCAN+rVV10", "starting_structure": "a calculated one from the Open Quantum Materials Database"}, "ground_state": {"method": "r²SCAN+rVV10", "program": "our DFT code", "energy_above_hull_meV_per_atom": 85, "magnetic_order": "none"}, "notes_on_the_results": {"notes": ["VASP then ran HSE06 on five of the defect's structures and on the perfect cell, with the atoms held. Those are the states that were stable in r²SCAN or might become so, and the hybrid hasn't tested any other charge. The valence-band top is the perfect cell's highest level, moved by r²SCAN's step from its k-point to the true top, and the gap of 3.2 eV is HSE06's by our DFT code. These values leave out spin–orbit coupling, which hardly changes the ground state's gap.", "As the Fermi level rises through the gap, the defect's charge goes from +1 to −1. (+1/−1) lies 1.86 eV above the valence-band top and 1.35 eV below the conduction-band bottom. It takes more than one electron at once (negative U), and there the charge 0 lies 0.56 eV higher.", "Counting from the valence-band top, the study from r²SCAN+rVV10's energies, in the same gap, has (+1/−1) at 1.75 eV; (−1/−2) at 3.04 eV; (−2/−3) at 3.11 eV. Not all of that study's levels are settled.", "At a charge of +1, it has 3 Sn at 2.19 to 2.42 Å, where O had 3 Sn at 2.06 to 2.14 Å. At a charge of −1, it has 1 Sn at 2.03 Å, where O had 3 Sn at 2.06 to 2.14 Å (of which 2 Sn are now 3.07 to 3.18 Å away), and lies 1.4 Å off the site, and one Sn atom has moved 0.8 Å away from the defect's site.", "HSE06 often makes so wide a gap too narrow, by a few tenths of an eV or, in the widest, by over 2 eV, so levels may lie further from one edge or both than is given, and one just inside the true gap may be missed.", "The remaining notes are on the crystal's structure and ground state.", "Only estimates put some other structures of this formula higher, so one may still be lower. They rest partly on a stored DFT result in our DFT code's r²SCAN, shifted by a fit to the scale of our DFT code's r²SCAN+rVV10, and partly on a structure that a learned potential relaxed, and DFT didn't."]}, "run_times": {"this_property": ["Our DFT code, r²SCAN single point, 2 runs (10 atoms): 5 s (81 k-points) and 8 s (245 k-points) on 4 vCPUs (Intel Xeon).", "Our DFT code, r²SCAN single point with band energies, 4 runs (10 atoms): from 4 s (128 k-points, bands at 4 k-points) to 9 s (81 k-points, bands at 69 k-points) on 4 vCPUs, summing to 27 s.", "Our DFT code, HSE06 single point with band energies (10 atoms, 81 k-points, bands at 3 k-points): 69 s on 16 vCPUs (AMD EPYC).", "Our DFT code, r²SCAN DFPT Γ-point phonons, permittivity and Born charges with their ground state (10 atoms, 81 k-points, further k-points of its own for the field's response): 35 s on 4 vCPUs (Intel Xeon 6975P-C).", "pydefect, finite-size charge corrections, 26 runs: 2 to 3 s each on 4 vCPUs, summing to 61 s.", "Its runs, timed or not, include those on the perfect crystal, and the semilocal search for the defect's structures."]}}